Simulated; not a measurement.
{"formula": "CrRh12Zn3", "space_group": "P4/mmm", "property": "altermagnetism and spin splitting", "method": {"name": "r²SCAN", "program": "dft", "known_error": "Its classing of a given order agreed with a second analysis for all 137 antiferromagnets in our tests, so it is as sure as the calculated order and structure."}, "notes": ["In the calculated order, spins are opposed in all of the Cr–Cr pairs at 3.79 Å and in none at 5.35 Å. The real crystal's pattern can be another.", "The remaining notes are on the crystal's structure and ground state.", "r²SCAN puts the magnetic metals Cr, Fe and Co too low in energy beside many of their compounds, so one that has been made can seem unstable, most of all where that element is among its competing phases.", "r²SCAN can give a metal moments that are too large, or that the real one lacks, and can choose the wrong order."], "values": {"is_altermagnet": false, "largest_spin_moment_within_a_sphere_μB": 2.56}, "structure": {"cell": {"a": 3.785, "c": 15.198}, "sites": [["Cr", "1a", 0, 0, 0], ["Rh", "1c", 0.5, 0.5, 0], ["Rh", "1d", 0.5, 0.5, 0.5], ["Rh", "2h", 0.5, 0.5, 0.2488], ["Rh", "4i", 0, 0.5, 0.1229], ["Rh", "4i", 0, 0.5, 0.3749], ["Zn", "1b", 0, 0, 0.5], ["Zn", "2g", 0, 0, 0.2504]], "relaxed_in": "r²SCAN", "starting_structure": "a calculated one from the Alexandria database"}, "ground_state": {"method": "r²SCAN", "program": "dft", "energy_above_hull_meV_per_atom": 62, "magnetic_order": "antiferromagnetic"}, "notes_on_the_results": {"notes": ["It isn't an altermagnet, since a translation takes one spin's atoms to the other's, which makes the two spins' bands the same at every k-point. None of the orders that were searched is one."]}}